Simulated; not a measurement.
{"material": "amorphous As₂₈Ge₂₈Te₂₃Se₂₁", "nominal_atomic_percent": {"As": 28.0, "Ge": 28.0, "Se": 21.0, "Te": 23.0}, "how_its_cells_were_made": "A learned potential (a NEP) cooled 6 melts of about 100 atoms (starting temperature 1200 K) at 0.7 K/ps, under 0.3 GPa, and another, PET-MAD, annealed them. VASP, in r²SCAN+rVV10 without spin, then relaxed each glass's atoms and volume at 0 K. The melts were cooled under a load, which was chosen to bring six trial glasses near their measured densities. So fast a quench leaves more disorder than a real glass has, and the composition may really crystallise or unmix.", "cell": "Number 2 of 6. One cell's values scatter about the glass's.", "atoms_in_the_cell": {"As": 28, "Ge": 28, "Se": 21, "Te": 23}, "structure": {"method": "A learned potential's quench, last relaxed in r²SCAN+rVV10 by our DFT code.", "cubic_cell_side_angstrom": 14.3, "positions_angstrom": {"As": [[0.07, 7.24, 6.87], [4.19, 0.13, 4.33], [8.32, 2.62, 2.47], [2.68, 12.03, 13.55], [5.64, 8.84, 11.22], [6.05, 5.89, 2.54], [7.4, 0.3, 12.97], [4.14, 12.93, 9.97], [4.51, 1.31, 1.05], [6.68, 12.46, 11.92], [2.17, 1.55, 4.03], [0.51, 9.64, 7.25], [0.34, 2.46, 11.79], [12.81, 0.38, 8.66], [2.17, 3.6, 13.03], [7.96, 4.84, 13.74], [0.8, 6.73, 4.58], [3.24, 3.06, 2.33], [7.35, 10.81, 7.12], [8.38, 8.74, 6.2], [3.2, 0.04, 11.82], [5.62, 3.51, 5.49], [1.38, 10.56, 5.15], [6.51, 3.78, 1.25], [1.16, 3.21, 0.95], [9.58, 2.06, 0.47], [5.93, 6.64, 10.29], [9.23, 13.92, 0.21]], "Ge": [[13.5, 5.84, 13.23], [8.84, 12.32, 5.76], [6.98, 5.47, 4.78], [14.26, 4.8, 11.0], [4.68, 8.56, 13.67], [8.86, 1.06, 11.13], [9.84, 4.44, 3.06], [12.36, 11.77, 2.56], [11.93, 7.38, 6.03], [1.46, 8.01, 10.18], [8.4, 6.31, 9.58], [4.05, 2.0, 13.01], [13.97, 11.97, 0.69], [4.58, 0.18, 8.07], [5.98, 5.34, 12.36], [2.26, 2.98, 6.1], [11.16, 13.03, 6.68], [2.82, 13.76, 0.99], [8.56, 11.5, 3.35], [7.9, 9.1, 12.1], [11.87, 1.7, 1.45], [11.12, 3.51, 11.41], [13.78, 9.29, 12.25], [12.99, 1.63, 5.12], [13.35, 10.32, 4.31], [6.95, 0.84, 7.66], [7.89, 6.6, 1.09], [1.68, 1.04, 10.19]], "Se": [[5.58, 11.09, 5.5], [3.32, 12.58, 3.02], [12.03, 3.54, 3.15], [12.57, 8.0, 13.79], [11.66, 4.34, 13.6], [9.24, 4.96, 5.3], [3.69, 4.91, 5.88], [7.83, 0.23, 5.52], [1.53, 10.52, 0.94], [5.54, 3.07, 11.54], [8.86, 3.41, 10.61], [11.55, 12.68, 9.08], [8.79, 11.33, 12.07], [1.86, 5.67, 9.89], [3.27, 13.47, 6.37], [13.42, 8.51, 10.02], [8.23, 13.95, 9.27], [10.07, 6.56, 2.0], [4.28, 6.12, 13.79], [1.79, 8.7, 12.43], [12.21, 4.77, 9.74]], "Te": [[11.22, 13.99, 3.3], [13.02, 7.85, 3.38], [11.62, 10.09, 6.25], [6.93, 3.43, 7.79], [10.96, 1.49, 7.05], [7.32, 9.03, 0.42], [5.31, 11.93, 14.19], [6.22, 7.24, 6.54], [13.02, 11.72, 12.56], [3.33, 2.45, 8.57], [7.44, 13.44, 2.03], [2.88, 9.3, 8.44], [1.59, 12.73, 9.37], [13.82, 13.46, 6.39], [10.34, 10.31, 1.86], [0.71, 5.8, 1.04], [11.49, 0.92, 11.49], [9.6, 7.21, 11.81], [6.51, 9.84, 3.45], [9.47, 8.57, 8.61], [2.59, 8.52, 4.09], [14.18, 3.49, 6.88], [0.31, 0.2, 0.95]]}}, "density": {"method": "The volume that VASP's r²SCAN+rVV10 gave after the learned potential's quench.", "known_error": "It was about 4% under the measured density in 32 chalcogenide glasses and films.", "g_per_cm3": 4.95}, "thermal_conductivity": {"method": "Calculated by the harmonic theory of Allen and Feldman, in r²SCAN+rVV10 without spin, by our plane-wave PAW DFT code. That relaxed the cell's atoms again at its volume, to 0.003 eV/Å, and found its force constants by perturbation theory, at 300 eV and Γ. They were interpolated to 4×4×4 wavevectors, with the long-ranged forces of the Born charges. A mode's diffusivity sums its couplings to the others by the heat flux, and we gave that sum's delta function a Gaussian's standard deviation of 0.4 meV, which is four spacings of the lower half of the modes. The modes have Bose–Einstein statistics, and the structure is frozen at every temperature. Anharmonicity, the long free paths of sound waves, any electrons' heat and a film's interfaces are left out.", "known_error": "It usually reads low, and it failed its check on changes. For about 35 chalcogenide glasses and films at room temperature, it gave a median of about 0.75 of the measured value, and 0.6 to 1.15 for eight in ten. Most bulk selenides read about 0.7, as did Ge₂Sb₂Te₅, the best-measured film, while one laboratory's films and two Te-rich glasses mostly read high. It followed the changes among bulk Ge–Ga–Se glasses, but among like tellurides it did worse than assuming none. Other temperatures are unchecked, and many such glasses soften or crystallise below 600 K.", "at_300_k_w_per_m_k": 0.14, "along_x_y_and_z_at_300_k_w_per_m_k": [0.119, 0.141, 0.16], "by_temperature_w_per_m_k": {"100 K": 0.127, "150 K": 0.134, "200 K": 0.137, "250 K": 0.139, "300 K": 0.14, "400 K": 0.141, "500 K": 0.141, "600 K": 0.141}}, "dielectric_response": {"method": "Perturbation theory in r²SCAN+rVV10 by our DFT code, on one shifted k-point, with the ions' part from the harmonic modes at Γ. One soft mode can dominate that part in a cell.", "known_error": "These weren't checked against measurements, and defect levels in a quenched cell's gap can inflate them. In 99 chalcogenide cells the electronic constant was a median 6% above that of a method in VASP, and the static one 9%. In this cell, the program warned that the k-points may be too few for this response.", "electronic_dielectric_constant": 13.2, "static_dielectric_constant": 19.1, "mean_born_charges_e": {"As": 0.2, "Ge": 2.01, "Se": -1.65, "Te": -1.18}}, "run_times": ["r²SCAN+rVV10 relaxation, perturbation theory with a field and Allen–Feldman sums in our DFT code (100 atoms): 1,062 s on 16 vCPUs (AMD EPYC)."]}